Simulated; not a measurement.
{"formula": "AgGaS2", "space_group": "I-42d", "property": "Seebeck coefficient against doping and temperature", "of": {"carriers": "holes"}, "method": {"name": "Boltzmann equation at a constant relaxation time, on r²SCAN's bands with spin–orbit coupling", "program": "The DFT code and BoltzTraP2 26.3.1", "known_error": "In our only tests with gaps over 1 eV in r²SCAN, on three oxides and TiCoSb, whose gaps reach 2.2 eV, it fell short of all 14 measured coefficients, typically by a third."}, "notes": ["BoltzTraP2 interpolated the bands from 440 k-points that symmetry leaves distinct, and misses further points near the edges by about 1 meV.", "Each mass is that of one parabolic band with as many holes and the same conductivity or Seebeck coefficient.", "The values without an axis are for grains of all orientations side by side.", "While one sign of carrier conducts, the coefficient depends on how the relaxation time changes with energy, and not on its length. The second set of values has scattering in proportion to the density of states, which in doped crystals missed measurements by more, nearly always falling short, and sometimes had the wrong sign.", "Doping only moves the Fermi level in the static crystal's bands, which is crude at 10²¹ per cm³. Phonon drag and polarons are left out, and whether the crystal can be so doped or so heated isn't calculated.", "The remaining notes are on the crystal's structure and ground state.", "r²SCAN puts Cu's and Ag's filled d levels too high, so such a compound's gap is typically 0.6 to 1.1 eV too narrow, and can close."], "caution": "Some of these results are doubtful; see the notes after them.", "values": {"net_doping_per_cm3": [1e+18, 1e+19, 1e+20, 1e+21], "seebeck_coefficient_microvolt_per_K": {"300 K": [557, 364, 206, 100], "600 K": [716, 518, 327, 158], "900 K": [775, 577, 380, 192]}, "seebeck_coefficient_with_scattering_by_density_of_states_microvolt_per_K": {"300 K": [428, 235, 77, 22], "600 K": [578, 381, 195, 70], "900 K": [658, 469, 276, 117]}, "seebeck_coefficient_by_axis_microvolt_per_K": {"a": {"300 K": [593, 399, 228, 105], "600 K": [733, 535, 341, 165], "900 K": [785, 587, 390, 198]}, "c": {"300 K": [515, 323, 171, 89], "600 K": [684, 486, 298, 142], "900 K": [752, 554, 359, 175]}}, "conductivity_over_relaxation_time_1e18_per_ohm_m_s": {"300 K": [0.027, 0.27, 2.4, 18], "600 K": [0.018, 0.18, 1.8, 15], "900 K": [0.014, 0.14, 1.4, 13]}, "conductivity_over_relaxation_time_by_axis_1e18_per_ohm_m_s": {"a": {"300 K": [0.022, 0.22, 2.2, 19], "600 K": [0.018, 0.18, 1.8, 16], "900 K": [0.015, 0.15, 1.5, 14]}, "c": {"300 K": [0.038, 0.36, 2.8, 16], "600 K": [0.019, 0.19, 1.8, 13], "900 K": [0.013, 0.13, 1.3, 10]}}, "undoped_seebeck_coefficient_microvolt_per_K": {"900 K": -689}, "undoped_seebeck_coefficient_with_scattering_by_density_of_states_microvolt_per_K": {"900 K": -846}, "undoped_seebeck_coefficient_by_axis_microvolt_per_K": {"a": {"900 K": -674}, "c": {"900 K": -717}}, "undoped_conductivity_over_relaxation_time_1e18_per_ohm_m_s": {"900 K": 0.00049}, "undoped_conductivity_over_relaxation_time_by_axis_1e18_per_ohm_m_s": {"a": {"900 K": 0.00048}, "c": {"900 K": 0.00051}}, "undoped_carriers_of_each_sign_per_cm3": {"900 K": 3500000000000000.0}, "fermi_level_below_the_valence_band_top_eV": {"300 K": [-0.09, -0.03, 0.04, 0.14], "600 K": [-0.28, -0.16, -0.03, 0.11], "900 K": [-0.49, -0.31, -0.13, 0.07]}, "conductivity_mass_in_electron_masses": {"300 K": [1.0, 1.1, 1.2, 1.6], "600 K": [1.5, 1.5, 1.6, 1.9], "900 K": [2.0, 2.0, 2.0, 2.2]}, "seebeck_mass_in_electron_masses": {"300 K": [1.6, 1.7, 2.2, 3.6], "600 K": [2.8, 2.8, 2.9, 3.3], "900 K": [3.0, 3.0, 3.0, 3.0]}, "highest_power_factor_over_relaxation_time_1e10_W_per_m_K2_s": {"300 K": 18, "600 K": 38, "900 K": 47}, "doping_at_that_power_factor_per_cm3": {"300 K": 1e+21, "600 K": 1e+21, "900 K": 1e+21}, "seebeck_coefficient_at_that_power_factor_microvolt_per_K": {"300 K": 102, "600 K": 158, "900 K": 192}, "gap_of_these_bands_eV": 1.56}, "structure": {"cell": {"a": 5.756, "c": 10.392}, "sites": [["Ag", "4a", 0, 0, 0], ["Ga", "4b", 0, 0, 0.5], ["S", "8d", 0.2893, 0.25, 0.125]], "relaxed_in": "r²SCAN", "starting_structure": "a calculated one from the Materials Project"}, "ground_state": {"method": "r²SCAN", "program": "dft", "energy_above_hull_meV_per_atom": 0, "magnetic_order": "none"}, "notes_on_the_results": {"notes": ["The bands have a gap of 1.56 eV, against a gap of 1.57 eV without spin–orbit coupling.", "Within 0.3 eV of their top, the valence bands have maxima at Γ (one valley), at a point near k = (0.57, 0, 0.01) (4 valleys, with one spin, 0.20 eV lower), at Γ (one valley, 0.27 eV lower) and at Γ (one valley, 0.30 eV lower). Here k is in the reciprocal axes of the conventional cell. Valleys with a barrier of under 15 meV between them count as one. Where the coupling parts the spins, a valley that is named for a point may lie beside it.", "The undoped values hang on the gap, and the coefficient above all on the assumption that electrons and holes have the same relaxation time. At 900 K they hold only for a perfect crystal, since a real one's defects can outnumber so few carriers. At 900 K the coefficient can be tens of μV/K off, since the sums count no state over 18 kT from the Fermi level. At 300 and 600 K the gap is too wide for the sums to give them.", "The highest power factor is sought among the dopings of 10¹⁷ to 10²¹ per cm³ that give the coefficient the carriers' own sign, and leave the Fermi level within 0.5 eV of the gap. At 600 and 900 K it is still rising at one of those limits.", "The remaining notes are on the crystal's structure and ground state.", "The crystal's relaxation began in space group Cc with 8 atoms in the primitive cell, and ended within 0.03 Å of the higher symmetry of space group I-42d."]}, "run_times": {"this_property": ["r²SCAN+SOC single point with band energies, 4 runs (8 atoms, 60 k-points): from 16 s (bands at 5 k-points) to 97 s (bands at 198 k-points) on 16 vCPUs, summing to 3.9 min.", "BoltzTraP2, band interpolation and Boltzmann transport (8 atoms, 10 bands, 440 irreducible k-points): 22 s on 4 vCPUs (AMD EPYC).", "BoltzTraP2, band interpolation and search for valleys (8 atoms, 10 bands, 440 irreducible k-points): 21 s on 4 vCPUs (AMD EPYC).", "Together these used 65 vCPU-minutes."]}}